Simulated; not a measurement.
{"formula": "CaEuTe2", "space_group": "R-3m", "property": "band gap", "method": {"name": "HSE06, without phonons or spin–orbit coupling", "program": "our DFT code", "known_error": "In our tests on three rock-salt chalcogenides of divalent europium, HSE06's gap was 1 to 1.5 eV narrower than the measured one, and we have no test on its other compounds."}, "notes": ["The least direct gap is taken within one spin.", "With divalent europium this gap depends on the code: VASP's is usually about 0.3 eV narrower than our DFT code's.", "Spin–orbit coupling, which is left out, may narrow this gap.", "In our tests on 257 tellurides, it took 0.2 eV off the gap in the median, and up to 0.6.", "HSE06 with spin–orbit coupling isn't set up here for magnets.", "Coordinates of k are in the reciprocal axes of the conventional cell.", "The remaining notes are on the crystal's structure and ground state.", "r²SCAN can make the volume of a compound of divalent Eu 5% too small."], "caution": "The crystal's structure or ground state is in some doubt; see the notes after the results.", "structure": {"cell": {"a": 4.55, "c": 22.297}, "sites": [["Ca", "3a", 0, 0, 0], ["Eu", "3b", 0, 0, 0.5], ["Te", "6c", 0, 0, 0.2526]], "relaxed_in": "r²SCAN+rVV10", "starting_structure": "a calculated one from the Alexandria database"}, "values": {"band_gap_eV": 1.31, "gap_type": "indirect", "valence_top_at": "Γ", "conduction_bottom_at": "zone-boundary point k = (0, 0.5, 1)", "least_direct_gap_eV": 1.72, "least_direct_gap_at": "zone-boundary point k = (0, 0.5, 1)", "band_gap_with_spin_orbit_eV": null}, "ground_state": {"method": "r²SCAN+rVV10", "program": "our DFT code", "energy_above_hull_meV_per_atom": 7, "band_gap_eV": 0.0, "band_gap_with_spin_orbit_eV": 0.0, "magnetic_order": "ferromagnetic", "kind_of_order_is_decided_in_this_method": false}, "notes_on_the_results": {"notes": ["Both edges belong to the majority spin.", "The structure was relaxed as a metal's, since r²SCAN+rVV10 leaves it no gap.", "The remaining notes are on the crystal's structure and ground state.", "The magnetic order is undecided, since the lowest states are too close to rank with confidence.", "r²SCAN puts europium's filled 4f states too high, which often closes a gap, and then makes its magnetic order unreliable. In that functional the crystal's electrons nearly fill whole bands, so the real one may well be a semiconductor.", "Spin–orbit coupling takes the ground state's density of states at the Fermi level from 0.11 to 1.06 per eV per atom. So large a change may come from a sharp peak, and is then unreliable.", "r²SCAN+rVV10 can choose the wrong magnetic order in a metal."]}, "run_times": {"this_property": ["Our DFT code, HSE06 single point with band energies (4 atoms, 108 k-points, bands at 2 k-points, spin-polarised): 17 s on 16 vCPUs (AMD EPYC)."]}}